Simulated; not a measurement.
{"formula": "YMn2Ga5", "space_group": "I4/mmm", "property": "relaxed structure and formation energy", "method": {"name": "r²SCAN", "program": "dft", "known_error": "On magnetic metals in our tests, it missed measured formation enthalpies by 0.08 eV per atom and volumes by 2% on average. Its competing phases and elements may have used any of our builds. Put on one zero, their energies agreed within 0.13 meV per atom in nine of ten, but about one magnetic run in fifty ended in another state."}, "notes": ["A learned potential took the relaxation's first steps, and DFT finished it. No distortion of lower symmetry was looked for, except any that an order of spins or orbitals brings, so the crystal may be unstable against one.", "The hull is built from a list of measured and predicted phases of these elements, in the same method. Most of those were relaxed by a learned potential and then loosely by DFT, which in a few left the potential's cell as it was.", "In our tests the cohesive energies of 22 transition metals missed by 0.4 eV per atom on average, and a compound carries its elements' errors in proportion.", "The states at the Fermi level are averaged over about 0.1 eV.", "A label such as Ga1 counts that element's sites, in the structure's order.", "The formation energy is relative to hcp Y (ferromagnetic in r²SCAN, unlike the real metal; the moments lower that metal by about 40 meV per Y atom), antiferromagnetic δ-Mn (lower in r²SCAN than its usual form) and α-Ga.", "Our list of phases has no other structure of this formula, so none was compared.", "r²SCAN can give a metal moments that are too large, or that the real one lacks, and can choose the wrong order."], "structure": {"cell": {"a": 4.089, "c": 15.967}, "sites": [["Y", "2a", 0, 0, 0], ["Mn", "4e", 0, 0, 0.2418], ["Ga", "2b", 0, 0, 0.5], ["Ga", "8g", 0, 0.5, 0.141]], "relaxed_in": "r²SCAN", "before_relaxation": {"source": "a calculated one from the Alexandria database", "space_group": "I4/mmm", "cell": {"a": 4.063, "c": 15.987}, "sites": [["Y", "2a", 0, 0, 0], ["Mn", "4e", 0, 0, 0.2421], ["Ga", "2b", 0, 0, 0.5], ["Ga", "8g", 0, 0.5, 0.1431]]}}, "values": {"formation_energy_eV_per_atom": -0.369, "energy_above_hull_meV_per_atom": 54, "cohesive_energy_eV_per_atom": 3.47, "band_gap_eV": 0.0, "states_at_fermi_level_per_eV_per_atom": 0.27, "unenhanced_sommerfeld_coefficient_mJ_per_K2_per_mol_of_atoms": 0.64, "density_g_per_cm3": 6.81, "volume_Å3_per_atom": 16.69, "magnetic_order": "antiferromagnetic", "kind_of_order_is_decided_in_this_method": true, "net_moment_μB_per_formula_unit": 0.0, "dimensions_of_bonding": 3, "is_polar": false, "nearest_neighbours_Å": {"Mn–Ga": 2.6, "Y–Ga": 2.89}, "neighbours": {"Y": "12 Ga (4 at 2.89 and 8 at 3.04 Å) [cuboctahedron]", "Mn": "8 Ga (4 at 2.60 and 4 at 2.77 Å) and 4 Mn at 2.90 Å [cuboctahedron]", "Ga1": "4 Y at 2.89 Å and 8 Ga at 3.04 Å [cuboctahedron]", "Ga2": "4 Mn (2 at 2.60 and 2 at 2.77 Å), 6 Ga (4 at 2.89 and 2 at 3.04 Å) and 2 Y at 3.04 Å"}, "shortest_distances_of_other_pairs_Å": {"Y–Mn": 3.86}, "lowest_mixture_of_other_formulas": [{"formula": "Y2MnGa6", "space_group": "Fm-3m", "share_of_atoms": 0.562, "formation_energy_eV_per_atom": -0.586, "structure_is_by_analogy": true}, {"formula": "MnGa", "space_group": "P4/mmm", "share_of_atoms": 0.333, "formation_energy_eV_per_atom": -0.236, "structure_is_from": "the Materials Project"}, {"formula": "MnGa4", "space_group": "Im-3m", "share_of_atoms": 0.104, "formation_energy_eV_per_atom": -0.14, "structure_is_from": "the Materials Project"}], "energy_above_that_mixture_meV_per_atom": 54}, "notes_on_the_results": {"notes": ["Its electrons could fill whole bands, but these overlap the next by at least 1.72 eV."]}, "run_times": {"relaxation_and_ground_state": ["The learned potential PET-OMat, first guess at the structure, which DFT may not use (8 atoms): 9 s on 4 vCPUs (AMD EPYC).", "r²SCAN single point, 9 runs (spin-polarised): from 10 s (8 atoms, 64 k-points) to 31 s (8 atoms, 784 k-points) on 4 vCPUs (AMD EPYC), summing to 3.0 min.", "r²SCAN single point, 6 runs (spin-polarised): from 12 s (16 atoms, 144 k-points, light settings) to 45 s (32 atoms, 108 k-points, light settings) on 16 vCPUs (AMD EPYC), summing to 2.0 min.", "r²SCAN relaxation, 4 runs (spin-polarised): from 17 s (8 atoms, 400 k-points, 6 steps) to 31 s (16 atoms, 392 k-points, 4 steps) on 16 vCPUs (AMD EPYC), summing to 85 s.", "r²SCAN single point with band energies (16 atoms, 392 k-points, bands at 103 k-points, spin-polarised): 36 s on 16 vCPUs (AMD EPYC).", "Together these used 77 vCPU-minutes."]}}